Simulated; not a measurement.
{"formula": "K2TeCl6", "space_group": "P2_1/c", "property": "refractive index and optical absorption", "method": {"name": "r²SCAN with spin–orbit coupling, by independent particles, with the shift that would give HSE06's gap without the coupling, and without excitons, local fields or phonons", "program": "dft", "known_error": "In our tests it missed 15 measured gaps of compounds of Tl, Pb or Bi by 0.4 eV on average, mostly too low, and eight refractive indices were 4% too high."}, "notes": ["Each transition is smeared by 0.1 eV, which limits how well an onset is placed.", "The onsets share the error of HSE06's gap. In our tests on 150 semiconductors to which it gave 1 to 4 eV, HSE06 missed the measured gap by 0.3 eV on average, and was up to about 1 eV too narrow in ionic ones.", "The remaining notes are on the crystal's structure and ground state.", "The gap of a halide in r²SCAN+rVV10 is typically 25 to 35% too narrow, by our tests.", "With spin–orbit coupling a gap in r²SCAN+rVV10 is usually too narrow, so it needn't be nearer the real one than the gap without."], "structure": {"cell": {"a": 6.997, "b": 7.328, "c": 12.099, "beta": 124.46}, "sites": [["K", "4e", 0.2713, 0.0683, 0.7505], ["Te", "2a", 0, 0, 0], ["Cl", "4e", 0.1769, 0.0079, 0.2507], ["Cl", "4e", 0.229, 0.7095, 0.0335], ["Cl", "4e", 0.3353, 0.1957, 0.0387]], "relaxed_in": "r²SCAN+rVV10", "starting_structure": "a calculated one from the Materials Cloud three-dimensional crystals database, as copied in the data set Massive Atomic Diversity"}, "values": {"refractive_index_at_long_wavelengths": 1.98, "electronic_permittivity": 3.93, "refractive_index_at_589_nm": 2.09, "birefringence_at_long_wavelengths": 0.005, "birefringence_at_589_nm": 0.002, "abbe_number": 11, "onset_of_direct_absorption_at_1_per_μm_eV": 3.37, "onset_above_band_gap_eV": 0.13, "onset_of_direct_absorption_at_10_per_μm_eV": 3.5, "direct_absorption_at_589_nm_per_μm": 0, "efficiency_of_an_ideal_solar_cell_0.5_μm_thick_by_direct_absorption_percent": 1.9}, "ground_state": {"method": "r²SCAN+rVV10", "program": "dft", "energy_above_hull_meV_per_atom": 0, "magnetic_order": "none"}, "notes_on_the_results": {"notes": ["Every transition is moved up by 0.53 eV, which without the coupling would make the least direct gap 3.63 eV, as in HSE06. The coupling narrows r²SCAN's least direct gap by 0.32 eV, to 2.79 eV, which the shift makes 3.31 eV. It narrows r²SCAN's band gap by 0.19 eV, and the same change turns the 3.43 eV in HSE06 into 3.24 eV.", "The polarisations' onsets lie close together: their spread, from where one reaches 1 per μm to where all do, is 0.03 eV.", "Up to 10 eV, the mean ε₂, smoothed, has peaks of 4.9 at 3.7 eV, 5.9 at 4.4 eV and 5.2 at 6.0 eV.", "Without the coupling, by the same functional and shift, absorption would reach 1 per μm at 3.63 eV, which is 0.20 eV above its band gap of 3.43 eV; the index at 589 nm would be 2.08; the Abbe number would be 11.9; a film's efficiency would be 0.7%."]}, "run_times": {"this_property": ["r²SCAN single point (18 atoms, 24 k-points): 9 s on 4 vCPUs (AMD EPYC).", "r²SCAN single point (18 atoms, 72 k-points): 10 s on 16 vCPUs (AMD EPYC).", "r²SCAN single point with band energies, 2 runs (18 atoms, 24 k-points): 9 s (bands at 21 k-points) and 15 s (bands at 54 k-points) on 16 vCPUs (AMD EPYC).", "r²SCAN single point with band energies (18 atoms, 24 k-points, bands at 10 k-points): 18 s on 4 vCPUs (AMD EPYC).", "HSE06 single point with band energies (18 atoms, 24 k-points, bands at 5 k-points): 33 s on 32 vCPUs (AMD EPYC).", "r²SCAN+SOC single point with band energies (18 atoms, 24 k-points, with a search for the band edges over many further k-points): 21 s on 16 vCPUs (AMD EPYC).", "r²SCAN+SOC single point with independent-particle optics (18 atoms, 60 k-points, 480-point k-mesh for the optics, 182 empty bands): 24 min on 32 vCPUs (AMD EPYC).", "r²SCAN single point with independent-particle optics (18 atoms, 60 k-points, 480-point k-mesh for the optics, 91 empty bands): 4.9 min on 16 vCPUs (Intel Xeon).", "r²SCAN single point with independent-particle optics (18 atoms, 36 k-points, 91 empty bands): 11 min on 4 vCPUs (AMD EPYC).", "Together these used 15 vCPU-hours."]}}